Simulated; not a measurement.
{"material": "amorphous SiO₂/largely crystalline HfO₂ with an oxide layer of 50% Al and 50% Be, at 3.6×10¹⁴ cations/cm²", "family": "thinner and thicker dipole layers between amorphous silica and largely crystalline hafnia", "design": {"dopant": "Be", "codopant": "Al", "share": 50, "cations": 4}, "added_cations_1e14_per_cm2": {"Al": 1.81, "Be": 1.81}, "method": "Learned potentials made this structure. NEP89 quenched the two films, and PET-MAD relaxed them, and then, with every mass set to 25 u, melted the middle of the stack at 5000 K, held it at 3200 K for 4.5 ps, cooled it to 1400 K in 9 ps and then to 100 K, and relaxed it. r²SCAN at 500 eV (PAW, Γ point, dipole correction) then relaxed it for up to 12 steps, towards 0.12 eV/Å. Atoms tagged 0 stayed where the potentials put them, and those tagged 2 moved as one body. The undoped stacks' and crystalline oxides' values were calculated beforehand in the DFT code, with the same PAW files. A threshold shift is the vacuum step of a blank, which is the same stack with a layer of HfO₂, less this stack's. The blank's layer has as many cations as this one. What HSE06 adds to the blank is taken from a blank with eight. No cell was tested for whether bonds still join the silica to the hafnia.", "check_against_measurements": "At this dose the method failed its check. With La, Al and Y, mean shifts from the blank were 0.165 V off, where predicting no shift gives 0.166, though the three came out in the measured order. From the stack with no layer, which wasn't the check's zero, they were 0.05 V off. The measured values were interpolated or scaled from other doses, and the other elements and quantities are unchecked at this one. Measured with Al alone, in other stacks: +40 mV for each 10¹⁴/cm² (Suarez-Segovia et al., IEEE Electron Device Letters), and +0.12 V for 0.56 nm of its oxide (Zheng et al., IEEE Transactions on Electron Devices, 2022). No measured shift was compared for Be.", "limits": "There is no silicon channel, gate metal or fixed charge, and the layer was put at the interface by hand. The potentials have no explicit long-range electrostatics. PET-MAD's energies favour large dipoles more than r²SCAN's do, so it probably exaggerates differences between layers. The slab's free faces can set its gap. The melt's height is fixed by an assumed volume for each oxide, which the added thickness mostly repeats.", "note": "This is one small glass. Its step scatters from glass to glass by 0.6 to 1.2 V, depending on the layer, so only the mean of many is a prediction. A state's shares are as the DFT code divides it among the atoms, and another division would give other shares.", "zero_of_the_shifts": "The blank only adds HfO₂ to HfO₂, which should shift nothing, yet its vacuum step lies 0.21 ± 0.05 V from that of the stack with no layer, for an unknown cause. So the zero of these shifts is unsure by about that much, and those from the blank were mostly more negative than the measured ones.", "threshold_shift_of_all_cells_V": {"mean": 0.135, "standard_error": 0.071, "cells": 126, "mean_from_the_stack_with_no_layer": 0.341}, "r2SCAN": {"vacuum_step_hafnia_less_silica_eV": -1.234, "slab_gap_eV": 4.042, "highest_filled_state_shares": {"O": 0.95, "Si": 0.0, "Hf": 0.05, "Al": 0.0, "Be": 0.0}, "lowest_empty_state_shares": {"O": 0.43, "Si": 0.01, "Hf": 0.55, "Al": 0.0, "Be": 0.01}, "threshold_shift_V": -0.846, "largest_force_left_eV_per_angstrom": 0.549, "dopants": {"Al": {"effective_coordination_number": 3.95, "oxygen_bond_angstrom": 1.748, "share_of_its_oxygens_on_Si": 0.5, "share_of_its_oxygens_on_Hf": 0.62}, "Be": {"effective_coordination_number": 2.91, "oxygen_bond_angstrom": 1.535, "share_of_its_oxygens_on_Si": 0.67, "share_of_its_oxygens_on_Hf": 0.67}}, "Si_O_Si_bridges": 41, "oxygens_on_one_Si": 14, "O_O_bonds": 0}, "structure_from_the_learned_potentials": {"cell_angstrom": [10.5, 10.5, 28.0], "elements": "O O O O O Si O Si O O O O Si O Si O Si O Si O O O O Si O Si Si Si O Si O O O Si O Si Si O Si Si O O Si O O Si O Si O O O O O O O Si Si O O O O Si O O O O O O Si O O Si O Hf O O O O Hf Hf O O Hf O O Hf O O Hf O Hf O O O O O Hf O Hf O O O O O O O Hf O O O Hf Hf Hf O O Hf O Hf Hf O O O Hf Hf Hf O O O O O O Hf Hf Hf O O Hf O O O O O O Hf Al O Be Be Al O O O O", "tags": "000101110101011001100000000101101110000000101101110011000101111110111101122221211211221121212222121122221221211221121212221111222112111211111212111111111", "positions_angstrom": [[1.98, 3.914, 8.212], [7.871, 2.614, 8.33], [5.545, 5.747, 6.834], [5.45, 8.252, 10.783], [4.013, 0.08, 6.254], [2.273, 0.4, 12.694], [4.112, 6.223, 9.804], [5.821, 4.218, 12.57], [9.98, 6.447, 5.452], [1.425, 4.92, 18.262], [4.756, 4.007, 8.601], [7.113, 0.648, 12.058], [0.583, 4.335, 8.941], [7.299, 9.76, 9.781], [3.996, 7.514, 10.806], [0.914, 9.46, 9.191], [7.845, 2.907, 6.715], [2.172, 9.379, 13.337], [2.356, 10.058, 9.682], [8.814, 4.104, 6.193], [8.344, 1.584, 5.879], [6.611, 7.559, 8.511], [1.002, 4.284, 5.798], [5.262, 9.753, 6.87], [1.362, 9.98, 6.677], [8.335, 0.04, 6.402], [10.143, 5.045, 6.292], [0.714, 4.772, 14.276], [5.351, 8.254, 6.246], [0.07, 5.878, 11.451], [6.492, 2.905, 13.266], [2.798, 0.661, 8.505], [10.278, 2.73, 16.994], [8.085, 10.471, 10.995], [3.67, 6.918, 12.249], [9.176, 7.733, 6.09], [5.084, 4.227, 7.032], [10.095, 8.07, 7.387], [2.203, 3.553, 6.624], [0.196, 9.522, 7.742], [6.27, 3.27, 6.464], [4.989, 9.603, 8.457], [4.118, 0.817, 14.889], [9.394, 0.018, 7.657], [9.066, 6.084, 10.837], [7.809, 5.103, 10.885], [2.123, 1.965, 6.319], [5.083, 4.937, 9.85], [8.996, 1.108, 10.289], [6.664, 5.331, 9.775], [6.756, 10.362, 6.741], [8.835, 9.25, 5.473], [4.903, 4.086, 11.254], [9.157, 9.463, 11.633], [10.26, 2.956, 9.114], [2.582, 0.539, 6.906], [6.294, 7.138, 6.963], [3.046, 8.653, 10.144], [7.734, 7.048, 6.282], [4.992, 4.718, 13.874], [8.279, 3.55, 10.771], [10.312, 1.783, 14.094], [8.664, 10.149, 18.667], [8.87, 2.092, 13.557], [2.33, 0.406, 11.083], [10.331, 5.324, 7.895], [7.04, 5.251, 12.312], [0.899, 5.02, 10.36], [8.816, 2.526, 9.62], [5.004, 1.972, 15.49], [3.7, 4.014, 6.215], [6.088, 8.806, 9.404], [3.517, 1.167, 13.398], [1.726, 7.359, 21.02], [5.224, 0.676, 22.548], [10.476, 0.99, 20.722], [5.223, 3.483, 22.486], [0.002, 5.599, 15.514], [8.727, 2.109, 21.015], [8.878, 1.011, 17.16], [2.239, 5.249, 14.206], [1.724, 0.677, 22.543], [3.32, 3.636, 18.374], [6.16, 4.841, 16.686], [5.227, 8.736, 22.494], [5.227, 7.36, 21.025], [10.28, 0.851, 15.431], [0.498, 0.111, 17.764], [3.477, 10.025, 22.12], [3.576, 8.064, 17.109], [10.478, 10.027, 22.118], [7.29, 10.386, 16.564], [3.475, 0.991, 20.728], [8.726, 5.924, 22.545], [5.221, 5.923, 22.548], [6.98, 8.768, 20.543], [3.123, 8.706, 15.287], [10.476, 6.243, 20.726], [7.398, 8.625, 18.13], [4.225, 7.063, 14.935], [1.724, 5.923, 22.541], [3.475, 6.244, 20.725], [1.722, 3.484, 22.481], [6.975, 6.244, 20.733], [4.972, 9.903, 14.938], [3.469, 3.513, 20.531], [10.473, 4.772, 22.11], [5.795, 7.403, 18.661], [10.475, 8.764, 20.54], [3.756, 5.503, 17.635], [10.237, 3.934, 18.539], [3.472, 4.773, 22.112], [5.224, 2.109, 21.019], [8.586, 4.93, 18.353], [0.672, 3.134, 14.444], [6.977, 10.026, 22.124], [2.905, 2.923, 16.618], [1.724, 2.108, 21.012], [5.228, 6.724, 16.892], [1.729, 8.734, 22.489], [8.724, 3.485, 22.484], [10.471, 3.514, 20.527], [2.078, 6.572, 17.333], [0.147, 8.847, 12.648], [10.349, 8.896, 18.483], [6.556, 8.082, 16.247], [6.974, 3.518, 20.533], [6.976, 0.994, 20.734], [8.727, 8.736, 22.497], [9.684, 7.978, 13.993], [1.392, 7.801, 15.772], [6.974, 4.774, 22.117], [7.087, 3.648, 18.368], [1.441, 1.614, 16.835], [9.405, 8.24, 16.796], [8.73, 0.677, 22.545], [6.252, 3.381, 15.303], [1.744, 2.319, 18.836], [5.191, 2.877, 18.72], [7.542, 2.616, 16.569], [8.618, 2.316, 18.866], [3.484, 8.767, 20.538], [1.428, 7.612, 18.809], [8.727, 7.363, 21.026], [10.143, 7.354, 15.51], [2.806, 0.303, 15.751], [6.343, 9.533, 15.723], [7.582, 1.828, 12.836], [3.708, 5.958, 13.681], [0.751, 7.311, 11.639], [8.78, 7.54, 18.998], [0.738, 0.907, 13.012], [10.459, 5.084, 12.86]]}, "structure_after_r2SCAN": {"cell_angstrom": [10.5, 10.5, 28.0], "elements": "O O O O O Si O Si O O O O Si O Si O Si O Si O O O O Si O Si Si Si O Si O O O Si O Si Si O Si Si O O Si O O Si O Si O O O O O O O Si Si O O O O Si O O O O O O Si O O Si O Hf O O O O Hf Hf O O Hf O O Hf O O Hf O Hf O O O O O Hf O Hf O O O O O O O Hf O O O Hf Hf Hf O O Hf O Hf Hf O O O Hf Hf Hf O O O O O O Hf Hf Hf O O Hf O O O O O O Hf Al O Be Be Al O O O O", "tags": "000101110101011001100000000101101110000000101101110011000101111110111101122221211211221121212222121122221221211221121212221111222112111211111212111111111", "positions_angstrom": [[1.98, 3.914, 8.212], [7.871, 2.614, 8.33], [5.545, 5.747, 6.834], [5.433, 8.225, 10.78], [4.013, 0.08, 6.254], [1.953, 0.488, 12.69], [4.021, 6.245, 9.856], [5.678, 4.302, 12.637], [9.98, 6.447, 5.452], [0.757, 5.357, 18.401], [4.756, 4.007, 8.601], [6.932, 0.819, 11.996], [0.583, 4.335, 8.941], [7.232, 9.812, 9.782], [3.944, 7.562, 10.844], [0.914, 9.46, 9.191], [7.845, 2.907, 6.715], [1.905, 9.457, 13.317], [2.304, 10.116, 9.715], [8.814, 4.104, 6.193], [8.344, 1.584, 5.879], [6.611, 7.559, 8.511], [1.002, 4.284, 5.798], [5.262, 9.753, 6.87], [1.362, 9.98, 6.677], [8.335, 0.04, 6.402], [10.143, 5.045, 6.292], [0.579, 4.697, 14.205], [5.351, 8.254, 6.246], [-0.034, 5.854, 11.451], [6.196, 2.988, 13.458], [2.798, 0.661, 8.505], [9.702, 3.008, 17.074], [7.944, 10.568, 11.016], [3.562, 7.051, 12.306], [9.176, 7.733, 6.09], [5.084, 4.227, 7.032], [10.095, 8.07, 7.387], [2.203, 3.553, 6.624], [0.196, 9.522, 7.742], [6.27, 3.27, 6.464], [4.989, 9.603, 8.457], [3.594, 1.05, 14.987], [9.394, 0.018, 7.657], [8.97, 6.079, 10.834], [7.717, 5.094, 10.905], [2.123, 1.965, 6.319], [4.996, 4.954, 9.873], [8.953, 1.123, 10.312], [6.569, 5.365, 9.815], [6.756, 10.362, 6.741], [8.835, 9.25, 5.473], [4.804, 4.128, 11.294], [8.917, 9.504, 11.729], [10.26, 2.956, 9.114], [2.582, 0.539, 6.906], [6.294, 7.138, 6.963], [3.037, 8.757, 10.222], [7.734, 7.048, 6.282], [4.852, 4.968, 13.879], [8.218, 3.564, 10.746], [9.998, 1.84, 14.104], [8.055, 10.502, 18.785], [8.65, 2.28, 13.456], [2.107, 0.497, 11.087], [10.331, 5.324, 7.895], [6.97, 5.222, 12.346], [0.86, 5.111, 10.321], [8.804, 2.541, 9.63], [4.394, 2.274, 15.585], [3.7, 4.014, 6.215], [6.069, 8.8, 9.408], [3.108, 1.329, 13.44], [1.027, 7.803, 21.181], [4.525, 1.12, 22.709], [9.777, 1.433, 20.882], [4.524, 3.927, 22.646], [-0.289, 5.514, 15.295], [8.028, 2.553, 21.176], [8.308, 1.371, 17.308], [2.103, 5.195, 14.12], [1.025, 1.12, 22.704], [2.64, 4.016, 18.526], [5.514, 5.117, 16.86], [4.529, 9.18, 22.655], [4.528, 7.804, 21.185], [9.783, 1.036, 15.5], [-0.158, 0.372, 17.848], [2.778, 10.468, 22.28], [3.005, 8.411, 17.161], [9.779, 10.47, 22.278], [6.731, 10.785, 16.66], [2.777, 1.434, 20.888], [8.028, 6.368, 22.706], [4.522, 6.366, 22.708], [6.281, 9.212, 20.703], [2.769, 8.85, 15.253], [9.777, 6.686, 20.886], [6.501, 9.188, 18.565], [3.976, 7.245, 15.054], [1.026, 6.366, 22.702], [2.777, 6.687, 20.886], [1.023, 3.927, 22.641], [6.276, 6.688, 20.893], [4.527, 10.182, 15.052], [2.77, 3.956, 20.691], [9.774, 5.216, 22.271], [4.971, 7.798, 18.966], [9.777, 9.207, 20.7], [3.08, 5.866, 17.774], [9.665, 4.227, 18.649], [2.773, 5.217, 22.272], [4.526, 2.552, 21.179], [7.983, 5.23, 18.516], [0.525, 3.065, 14.526], [6.278, 10.47, 22.284], [2.328, 3.147, 16.827], [1.026, 2.552, 21.173], [4.628, 7.017, 17.14], [1.03, 9.178, 22.65], [8.026, 3.928, 22.645], [9.772, 3.958, 20.688], [1.412, 7.077, 17.552], [-0.146, 8.877, 12.784], [9.694, 9.155, 18.626], [5.96, 8.478, 16.658], [6.275, 3.961, 20.693], [6.277, 1.438, 20.895], [8.029, 9.179, 22.658], [9.315, 8.192, 14.205], [1.238, 7.664, 15.476], [6.275, 5.218, 22.277], [6.459, 3.993, 18.512], [0.848, 1.849, 16.875], [9.843, 7.782, 17.11], [8.032, 1.121, 22.706], [5.672, 3.66, 15.441], [1.019, 2.74, 19.0], [4.525, 3.249, 18.926], [6.965, 2.954, 16.716], [7.978, 2.651, 19.018], [2.786, 9.21, 20.699], [0.932, 8.159, 19.08], [8.028, 7.806, 21.186], [9.985, 7.225, 15.45], [2.263, 0.503, 15.781], [5.822, 9.84, 15.919], [7.301, 1.957, 12.892], [3.496, 6.126, 13.762], [0.524, 7.298, 11.862], [7.964, 8.013, 19.041], [0.388, 0.874, 13.052], [10.383, 4.885, 12.738]]}, "run_times": ["melt and quench of 2 cells with the learned potential PET-MAD, 64 runs (153 atoms): 2,022 to 5,559 s each on 4 vCPUs (AMD EPYC, Intel Xeon).", "r²SCAN relaxation, 128 runs (153 atoms): 87 to 717 s each on 16 vCPUs (AMD EPYC, Intel Xeon).", "HSE06 single point, 4 runs (153 atoms): 352 to 826 s each on 16 vCPUs (AMD EPYC, Intel Xeon)."]}